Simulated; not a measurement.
{"material": "amorphous Sb₅₉Sn₆Se₃₅", "family": "selector and phase-change alloys", "design": {"base": "Sb", "second": "Sn", "second_percent": 6, "third": "Se", "third_percent": 35, "fourth": null, "fourth_percent": 0}, "nominal_atomic_percent": {"Sb": 59.0, "Se": 35.0, "Sn": 6.0}, "method": "A learned potential (a NEP) cooled 6 melts of about 100 atoms (starting temperature 1200 K) at 0.7 to 2.1 K/ps, under 0.3 GPa, and another, PET-MAD, annealed them. r²SCAN+rVV10 then relaxed each glass's atoms and volume at 0 K. The melts were cooled under a load, which was chosen to bring six trial glasses near their measured densities. So fast a quench leaves more disorder than a real glass has, and the composition may really crystallise or unmix. The cells were relaxed in r²SCAN+rVV10 at one k-point, without spin, first by VASP and then more tightly by our DFT code, which moved a cell's atoms by up to 0.65 Å. The density, the neighbours, the spectrum and HSE06's levels are our DFT code's, of the cells as it left them. The moduli, the formation energy and any dielectric constant are VASP's, of the cells as VASP had left them. A cell counts as relaxed if no force is over 0.15 eV/Å. A learned potential proposes how the ions follow a strain or a field, and directions in which it slides are pinned. That can leave one cell's modulus a fifth too high. The moduli are Voigt's averages, an upper bound. Neighbours are counted within 0.4 Å of the sum of their covalent radii but not across four-membered rings, and their means are over the atoms. The mean bond length averages each kind of bond's median. The formation energy is from the elements' crystals and molecules, whose runs had their own cutoff and k-meshes, with no correction. The electrons' responses are plain r²SCAN's. The spectrum is our DFT code's, of independent electrons on a 2×2×2 mesh, with the empty bands raised by HSE06's shift. Tauc's line is fitted where α is 100,000 to 400,000 per cm. The index is at 1550 nm, from that spectrum alone. The index leaves out the defects' absorption, below the Tauc gap or under 0.25 eV in r²SCAN. A nearly gapless cell's index can be a fifth from the others'. In plain r²SCAN the mean gap of the cells is 0.50 eV at Γ, but 0.18 eV on the spectrum's mesh, so a gap at Γ can overstate a cell's band gap.", "check_against_measurements": {"summary": "Against measurements on chalcogenide films and glasses, this method's mean error, and its root-mean-square error in a change, were: density 3% low and 4% (32 cases, and 1 with no value); Young's modulus 14% low and 20% (32 cases); index 7% high and 11% (18 cases); dielectric constant κ 4% high and 24% (8 cases, and 2 with no value); Tauc gap 22% low and 29% (27 cases). Over amorphous materials of all sorts, they were 1% high and 2% for 50 bond lengths, and 1% high and 13% for 53 coordination numbers. Between like materials the Tauc gap did no better than predicting no change. There were too few cases to judge dielectric constant κ. No formation energy or thermal conductivity was compared. The check didn't have our DFT code's relaxation, spectra and levels, so the errors with those are untested.", "properties": {"density": {"bar": "met", "least_change_taken_as_resolved": "10%"}, "Young's modulus": {"bar": "missed, with an error in a change of 20%, against a bar of 13% and 44% for predicting no change", "least_change_taken_as_resolved": "22%"}, "refractive index": {"bar": "missed, with an error in a change of 11%, against a bar of 3.5% and 22% for predicting no change", "least_change_taken_as_resolved": "13%"}, "mean bond length": {"bar": "missed, with an error in a change of 2.7% among films, against a bar of 2% and 22% for predicting no change", "least_change_taken_as_resolved": "4%"}, "mean coordination number": {"bar": "missed, with an error in a change of 13% (15% among films), against a bar of 10% and 69% for predicting no change", "least_change_taken_as_resolved": "17%"}}, "failed": {"Tauc gap, between like materials": "an error in a change of 29%, against a bar of 9% and 24% for predicting no change"}}, "density_g_per_cm3": {"mean": 5.735, "standard_error": 0.032, "cells": 6}, "youngs_modulus_gpa": null, "refractive_index": {"mean": 5.034, "standard_error": 0.105, "cells": 6}, "tauc_gap_ev": {"mean": 0.382, "standard_error": 0.064, "cells": 6}, "mean_coordination": {"mean": 2.897, "standard_error": 0.016, "cells": 6}, "mean_bond_length_angstrom": {"mean": 2.782, "standard_error": 0.003, "cells": 6}, "formation_energy_ev_per_atom": {"mean": -0.06, "standard_error": 0.002, "cells": 6}, "reuss_lower_bound_on_youngs_modulus_gpa": null, "neighbours": {"Sb": {"Sb": {"number": 2.153, "median_distance_angstrom": 2.909}, "Se": {"number": 1.037, "median_distance_angstrom": 2.643}, "Sn": {"number": 0.037, "median_distance_angstrom": 3.078}}, "Se": {"Sb": {"number": 1.748, "median_distance_angstrom": 2.643}, "Sn": {"number": 0.514, "median_distance_angstrom": 2.77}}, "Sn": {"Sb": {"number": 0.361, "median_distance_angstrom": 3.078}, "Se": {"number": 3.0, "median_distance_angstrom": 2.77}}}, "spectrum": {"note": "Near and below the gap it includes the defect states that so fast a quench leaves. There one cell's transition can dominate, and so coarse a mesh can exaggerate it. Points that those lowest transitions dominate are left out.", "photon_energy_ev": [0.9, 1.4, 1.9, 2.4, 2.9, 3.4], "epsilon_2": [11.299, 14.986, 17.905, 19.556, 19.345, 17.432]}, "each_cells_hse06_gap_between_levels_at_gamma_ev": [0.801, 0.646, 0.789, 0.596, 0.596, 0.654], "hse06_shift_of_the_spectrum_ev": 0.222, "each_cells_refractive_index": [4.92, 5.476, 4.93, 4.773, 5.171, 4.98], "notes_on_the_results": {"why_null": "Values of youngs_modulus_gpa and reuss_lower_bound_on_youngs_modulus_gpa that aren't known to be sound are left out.", "remarks": ["4 of the 6 melts showed Bragg peaks at first, and ended amorphous only when cooled again, faster.", "Cell 2 gave no response to a field. The electrons didn't reach self-consistency.", "Cell 3 gave no response to a field. The electrons didn't reach self-consistency.", "Cell 4 gave no response to a field. As VASP had left it, its gap in r²SCAN is under 0.25 eV, which is too narrow for a finite field.", "HSE06's highest filled and lowest empty levels at Γ may be a defect's.", "HSE06's shift is how much further apart it puts the six levels on each side of the gap, on average, than r²SCAN does.", "Tauc's line is fitted to the cells' mean r²SCAN spectrum of independent electrons, raised by HSE06's shift, where α is 100,000 to 400,000 cm⁻¹.", "The cells that have a spectrum have a mean density of 5.735 g/cm³.", "These cells' mean spectrum absorbs at the index's wavelength (α is about 80,000 cm⁻¹), so that figure is the real part."]}, "run_times": ["melt and quench on a learned NEP in LAMMPS, and an anneal on PET-MAD-S 1.6, 6 runs (98 to 102 atoms): 827 to 1,323 s each on 4 vCPUs (AMD EPYC, Intel Xeon).", "r²SCAN+rVV10 relaxation in our DFT code, 6 runs (98 to 102 atoms): 112 to 258 s each on 8 vCPUs (AMD EPYC).", "r²SCAN optical spectrum and HSE06 levels in our DFT code, 6 runs (98 to 102 atoms): 121 to 317 s each on 16 vCPUs (AMD EPYC, Intel Xeon)."]}